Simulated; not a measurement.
{"material": "amorphous Si₀.₈Al₀.₂O₁.₃₈N₀.₃₅ on monolayer MoS₂", "family": "amorphous insulators on monolayer channels", "design": {"channel": "MoS2", "host": "Si", "guest": "Al", "share": 0.2, "nitrogen": 0.2}, "what": "one periodic stack of amorphous Si₀.₈Al₀.₂O₁.₃₈N₀.₃₅ and monolayer MoS₂, with two interfaces", "formula": "Al10Mo12H8N18O72S24Si40", "method": "A stack is periodic, with one perfect trigonal prismatic sheet of 12 formula units between the two faces of a film of the insulator. The film was melted and quenched alone by the learned potential PET-MAD, with every mass set to 25 u, and four hydrogens on each face, which extra anions balance (two H₂O in an oxide). Restraints kept it within 21 Å, the anions apart, and each hydrogen on an anion near its face. That potential, with D3's dispersion, laid the sheet on the film and set the stack's height. Then r²SCAN+rVV10 relaxed its atoms for up to about eight steps at Γ, and r²SCAN at one other k-point lined up the sheet and the film's middle by the potentials at their atoms. The insulator's edges are medians over 6 cells of the glass alone, which PET-MAD quenched and r²SCAN relaxed. They are from PBE0 with 1/ε∞ of exact exchange, in one snapshot of PET-MAD's zero-point and 300 K vibrations. The sheet is cut from the 2H crystal, as r²SCAN+rVV10 relaxes that. Its edges are the free sheet's in HSE06, each moved as spin–orbit coupling moves r²SCAN's. The code is our DFT code, but for the crystal, the spin–orbit shifts and the glass's ε∞, which are VASP's. VASP is version 6.6.1, in our patched build r9 for the channel, and its unpatched build for the permittivity. Stacks and cells of the glass are tested by their structures, with limits of our own, and those that fail are left out of the means. A stack fails if its film flew apart in the melt, if its film is polarised, if it holds a molecule of N₂, or if it partly crystallised. A cell of the glass fails for either of the last two reasons, and also counts as partly crystallised if neighbouring cations' bond-order vectors q₆ overlap by over 0.5 on average. One with a bond between two anions is also run in r²SCAN on 2×2×2 k-points, and fails unless it has a gap of at least 0.5 eV there. Any that fail several tests are counted under only one. The method's own check against measurements was made without these tests. A film counts as polarised if its ions' formal charges, such as −2 for O, add up to a dipole of over 15 e Å, or if its potential varies by over 1 eV with depth. That potential is r²SCAN's at the atoms, less the bulk glass's, averaged over each of six layers 3 Å deep, and without the part that the two surfaces share in the median of this design's films. In 1 of the 6 cells of the glass that count, the conduction edge passes over a different number of empty levels in the snapshot than at rest, so its shift with the vibrations is partly a change of level.", "check_against_measurements": {"summary": "This method failed its check, against 20 barriers for holes by photoemission on MoS₂ and WS₂ of one or more layers. A change of insulator was 1.31 eV off (root mean square), where 0.5 was allowed and predicting no change gives 1.28. The values were 1.0 eV off, and the worst, one each of TiO₂ and ZnO, 2.5 eV. Three changes of channel on silica were 0.95 eV off, against 0.57. Six conduction edges by internal photoemission were from 0.4 eV too low to 1.4 eV too high. These figures are from before hydrogen was tethered to the anions in the melt. The channel's gap, which the barrier for electrons subtracts, is unchecked, as are the density, the permittivity and the bonds.", "properties": {}}, "caveats": ["A stack has a gap if r²SCAN gives it over 0.3 eV at its one k-point. The others are averaged in, and the mean is unsound if they are the majority.", "By our own rule, a cell is partly crystallised if its cations' strongest Bragg peak is over half a perfect crystal's. Glassy ones have 0.15 to 0.4 of it, and some lie between.", "The hybrid's gaps of these glasses can miss those of real films by about 2 eV either way. Silica's is 9.9 eV against a measured 8.9 (Afanas'ev and Stesmans, 2000).", "The quick quench leaves defects in some films, such as molecules of water, or silicon with under four anions."], "caution": "Some of these results are doubtful; see the notes after them.", "against_photoemission": "This very pair wasn't compared. In the check's SiO₂ on monolayer MoS₂, the insulator's conduction edge over the channel's valence edge is 1.41 eV above one group's measured value. In the check's SiO₂ on multilayer MoS₂, the insulator's conduction edge over the channel's valence edge is 0.97 eV above one group's measured value. Nitrogen moves the valence edge, and this design may miss by another amount.", "this_stack": {"electron_barrier_ev": 2.257, "hole_barrier_ev": 3.134, "r2scan_gap_at_one_k_point_ev": 2.117}, "mean_of_all_stacks": {"electron_barrier_ev": 2.221, "hole_barrier_ev": 3.17, "percent_with_a_gap": 100.0}, "stacks_in_the_mean": "4 of 16", "partly_crystallised": false, "strongest_bragg_peak_of_the_cations": 0.216, "closest_pair_across_without_hydrogen": {"atoms": "S–O", "angstrom": 2.8}, "hydrogens_on_no_anion": 0, "oxygens_with_two_or_more_hydrogens": 1, "silicons_with_under_four_anions": 0, "quench_ps": 14.1, "structure_from_learned_potential": {"lattice_angstrom": [[11.0, 0.0, 0.0], [-5.5, 9.526, 0.0], [0.0, 0.0, 28.01]], "sites_fractional": [["Mo", 0.1675, 0.6663, 0.0595], ["S", 0.8341, 0.3345, 0.0037], ["S", 0.8338, 0.3331, 0.1147], ["Mo", 0.3338, 0.0001, 0.059], ["S", 0.0006, 0.6657, 0.0047], ["S", 0.0014, 0.6676, 0.1151], ["Mo", 0.167, 0.1675, 0.0587], ["S", 0.8327, 0.8334, 0.0043], ["S", 0.8335, 0.8342, 0.115], ["Mo", 0.3333, 0.4995, 0.0588], ["S", 0.9997, 0.167, 0.0034], ["S", 0.0013, 0.1683, 0.1144], ["Mo", 0.4996, 0.8327, 0.0589], ["S", 0.1669, 0.5004, 0.0036], ["S", 0.1673, 0.4998, 0.1145], ["Mo", 0.5005, 0.3336, 0.0589], ["S", 0.1671, 0.0003, 0.0037], ["S", 0.1666, 0.0014, 0.114], ["Mo", 0.6667, 0.6666, 0.0595], ["S", 0.3339, 0.3337, 0.0029], ["S", 0.3335, 0.3335, 0.1144], ["Mo", 0.8337, 0.0007, 0.0594], ["S", 0.5007, 0.666, 0.0037], ["S", 0.4992, 0.6663, 0.1144], ["Mo", 0.6674, 0.1678, 0.0589], ["S", 0.3328, 0.8324, 0.0035], ["S", 0.3338, 0.8339, 0.1145], ["Mo", 0.8338, 0.4999, 0.0597], ["S", 0.5008, 0.1671, 0.0034], ["S", 0.5008, 0.1675, 0.1142], ["Mo", 0.9999, 0.8334, 0.0594], ["S", 0.6681, 0.5011, 0.0039], ["S", 0.6663, 0.5, 0.115], ["Mo", 0.0005, 0.3339, 0.059], ["S", 0.6675, 0.0009, 0.0039], ["S", 0.666, 0.0006, 0.1144], ["Si", 0.4028, 0.1982, 0.4044], ["Si", 0.8859, 0.6744, 0.8906], ["N", 0.2145, 0.8578, 0.6776], ["O", 0.4178, 0.1421, 0.8333], ["O", 0.7519, 0.1295, 0.5856], ["O", 0.3729, 0.0996, 0.4504], ["Si", 0.7835, 0.2579, 0.6213], ["O", 0.1355, 0.9178, 0.5915], ["O", 0.5589, 0.8036, 0.504], ["O", 0.7479, 0.9846, 0.8286], ["Si", 0.4554, 0.7985, 0.7238], ["O", 0.7631, 0.2187, 0.6809], ["O", 0.1409, 0.2698, 0.7165], ["O", 0.6024, 0.0683, 0.5048], ["Si", 0.5659, 0.6456, 0.7276], ["O", 0.5737, 0.8452, 0.8988], ["Si", 0.7779, 0.6983, 0.4742], ["Si", 0.8904, 0.7926, 0.3796], ["Al", 0.8885, 0.4358, 0.8447], ["O", 0.4762, 0.655, 0.8372], ["N", 0.3931, 0.3782, 0.8559], ["O", 0.6644, 0.3003, 0.6147], ["Si", 0.7569, 0.1534, 0.528], ["Si", 0.1808, 0.1992, 0.6733], ["Si", 0.4023, 0.4975, 0.8164], ["O", 0.5491, 0.2383, 0.7164], ["O", 0.0482, 0.5573, 0.4546], ["Si", 0.6581, 0.3174, 0.3888], ["O", 0.0701, 0.8766, 0.2563], ["Si", 0.8216, 0.1399, 0.8077], ["O", 0.5965, 0.9501, 0.4222], ["O", 0.4002, 0.0743, 0.6228], ["O", 0.2808, 0.194, 0.5655], ["O", 0.5456, 0.9586, 0.3287], ["O", 0.2315, 0.5022, 0.3452], ["O", 0.483, 0.5208, 0.3549], ["Si", 0.1137, 0.3866, 0.6068], ["O", 0.928, 0.0727, 0.2267], ["O", 0.8302, 0.0685, 0.5056], ["Si", 0.365, 0.545, 0.3787], ["O", 0.9769, 0.7622, 0.8369], ["O", 0.2794, 0.9523, 0.7727], ["O", 0.4354, 0.7103, 0.3882], ["Si", 0.3997, 0.6709, 0.6283], ["Al", 0.5728, 0.8394, 0.829], ["O", 0.716, 0.1454, 0.7658], ["N", 0.7451, 0.6959, 0.4151], ["O", 0.0482, 0.4605, 0.7325], ["N", 0.0486, 0.2989, 0.2866], ["O", 0.2403, 0.5422, 0.6216], ["Si", 0.1106, 0.9061, 0.8726], ["O", 0.8418, 0.3191, 0.5192], ["N", 0.7402, 0.4655, 0.3559], ["O", 0.5417, 0.3624, 0.4179], ["Si", 0.2827, 0.0482, 0.5782], ["Al", 0.8783, 0.4236, 0.4705], ["N", 0.4816, 0.4936, 0.7602], ["O", 0.3477, 0.8987, 0.3766], ["Si", 0.0805, 0.1067, 0.3666], ["O", 0.0039, 0.8209, 0.9168], ["Si", 0.5387, 0.9204, 0.4765], ["O", 0.2446, 0.888, 0.8641], ["O", 0.8103, 0.6743, 0.2353], ["N", 0.16, 0.0768, 0.8655], ["O", 0.1462, 0.2703, 0.6299], ["O", 0.1332, 0.3448, 0.5508], ["N", 0.2856, 0.7184, 0.7483], ["Si", 0.0586, 0.1568, 0.264], ["O", 0.3407, 0.005, 0.5333], ["Al", 0.426, 0.314, 0.7396], ["Si", 0.6036, 0.7302, 0.5446], ["Si", 0.4337, 0.0206, 0.3342], ["Si", 0.143, 0.2779, 0.7732], ["Si", 0.1948, 0.2841, 0.4275], ["O", 0.8577, 0.7697, 0.3237], ["O", 0.3577, 0.2664, 0.6792], ["Si", 0.3187, 0.2142, 0.8404], ["Al", 0.6265, 0.5309, 0.3814], ["O", 0.967, 0.625, 0.2961], ["O", 0.3708, 0.8541, 0.4717], ["Si", 0.3651, 0.9761, 0.8228], ["Si", 0.9694, 0.6484, 0.7945], ["O", 0.5709, 0.788, 0.7598], ["O", 0.4892, 0.6512, 0.5851], ["O", 0.0701, 0.5795, 0.8136], ["Si", 0.1513, 0.2075, 0.5393], ["O", 0.3071, 0.4521, 0.4292], ["O", 0.8901, 0.8691, 0.4924], ["N", 0.9932, 0.9559, 0.3988], ["O", 0.8973, 0.5357, 0.895], ["Si", 0.9141, 0.5436, 0.3458], ["O", 0.9808, 0.6898, 0.3889], ["Si", 0.6272, 0.1379, 0.719], ["Al", 0.0615, 0.9854, 0.4593], ["N", 0.9601, 0.3775, 0.6259], ["N", 0.2542, 0.196, 0.3886], ["Al", 0.5409, 0.3071, 0.6529], ["Si", 0.3764, 0.9314, 0.6532], ["O", 0.0406, 0.7379, 0.7482], ["Al", 0.066, 0.8736, 0.6488], ["O", 0.4764, 0.927, 0.8208], ["Si", 0.4824, 0.8706, 0.3795], ["O", 0.8723, 0.617, 0.4779], ["O", 0.344, 0.0298, 0.2927], ["N", 0.0582, 0.2464, 0.3863], ["N", 0.2273, 0.448, 0.7947], ["O", 0.9834, 0.1801, 0.7916], ["O", 0.848, 0.2666, 0.8441], ["Si", 0.9332, 0.7454, 0.2751], ["O", 0.0151, 0.0632, 0.5602], ["Si", 0.3022, 0.9521, 0.4792], ["O", 0.1973, 0.1677, 0.2417], ["O", 0.0334, 0.0652, 0.313], ["Si", 0.7734, 0.6044, 0.6768], ["O", 0.8219, 0.5106, 0.8027], ["O", 0.2626, 0.2175, 0.781], ["N", 0.5131, 0.1751, 0.3663], ["Si", 0.8684, 0.9668, 0.5353], ["Al", 0.9319, 0.4265, 0.6873], ["Al", 0.2332, 0.0276, 0.2466], ["O", 0.3976, 0.8192, 0.6204], ["O", 0.7328, 0.6573, 0.8932], ["O", 0.321, 0.0224, 0.1959], ["O", 0.096, 0.0339, 0.6736], ["Si", 0.0737, 0.3674, 0.3433], ["O", 0.8962, 0.7308, 0.6468], ["O", 0.7261, 0.6859, 0.7169], ["Si", 0.2095, 0.8217, 0.7352], ["N", 0.4713, 0.6848, 0.6841], ["O", 0.653, 0.6352, 0.5131], ["O", 0.8369, 0.5085, 0.6968], ["O", 0.7599, 0.3138, 0.4285], ["N", 0.1286, 0.8594, 0.4659], ["Si", 0.1689, 0.5517, 0.7709], ["N", 0.1453, 0.1786, 0.4783], ["O", 0.747, 0.8541, 0.5692], ["N", 0.5, 0.9675, 0.7011], ["Si", 0.0313, 0.6926, 0.4478], ["O", 0.9737, 0.438, 0.3536], ["O", 0.6156, 0.4899, 0.6569], ["H", 0.0535, 0.3679, 0.2616], ["H", 0.3926, 0.9987, 0.2017], ["H", 0.8424, 0.0695, 0.2362], ["H", 0.8209, 0.7336, 0.2085], ["H", 0.6503, 0.922, 0.9156], ["H", 0.5544, 0.7584, 0.9141], ["H", 0.09, 0.1065, 0.8755], ["H", 0.65, 0.569, 0.8847]]}, "structure_after_r2scan": {"lattice_angstrom": [[11.0, 0.0, 0.0], [-5.5, 9.526, 0.0], [0.0, 0.0, 28.01]], "sites_fractional": [["Mo", 0.1748, 0.6708, 0.0591], ["S", 0.8411, 0.3383, 0.003], ["S", 0.8408, 0.3369, 0.1147], ["Mo", 0.3408, 0.0044, 0.0587], ["S", 0.0074, 0.6698, 0.0041], ["S", 0.0081, 0.6713, 0.115], ["Mo", 0.1743, 0.1712, 0.0583], ["S", 0.8403, 0.8378, 0.0036], ["S", 0.8411, 0.8377, 0.1149], ["Mo", 0.3407, 0.5036, 0.0585], ["S", 0.0072, 0.1708, 0.0028], ["S", 0.0087, 0.1717, 0.1144], ["Mo", 0.5073, 0.8374, 0.0586], ["S", 0.1742, 0.5044, 0.0029], ["S", 0.1744, 0.5036, 0.1145], ["Mo", 0.5074, 0.3374, 0.0586], ["S", 0.1743, 0.0041, 0.0029], ["S", 0.1738, 0.0049, 0.1139], ["Mo", 0.6743, 0.6707, 0.059], ["S", 0.3412, 0.3375, 0.0026], ["S", 0.3406, 0.337, 0.1144], ["Mo", 0.8414, 0.0047, 0.0591], ["S", 0.5079, 0.6704, 0.003], ["S", 0.5069, 0.6706, 0.1144], ["Mo", 0.6743, 0.1716, 0.0585], ["S", 0.3405, 0.8372, 0.0029], ["S", 0.3415, 0.8383, 0.1145], ["Mo", 0.8408, 0.5038, 0.0593], ["S", 0.5074, 0.171, 0.0027], ["S", 0.5076, 0.1709, 0.1142], ["Mo", 0.0075, 0.8377, 0.0588], ["S", 0.6749, 0.5044, 0.0033], ["S", 0.6735, 0.5037, 0.1148], ["Mo", 0.0076, 0.3376, 0.0586], ["S", 0.6752, 0.0048, 0.0032], ["S", 0.6739, 0.0045, 0.1145], ["Si", 0.404, 0.1975, 0.4049], ["Si", 0.8836, 0.676, 0.8899], ["N", 0.212, 0.8584, 0.6771], ["O", 0.4145, 0.1407, 0.8323], ["O", 0.7516, 0.1265, 0.5856], ["O", 0.3739, 0.0981, 0.4507], ["Si", 0.7816, 0.2558, 0.6206], ["O", 0.1355, 0.9179, 0.5909], ["O", 0.5637, 0.8032, 0.5024], ["O", 0.7432, 0.984, 0.8281], ["Si", 0.4526, 0.7979, 0.7235], ["O", 0.7612, 0.2191, 0.6808], ["O", 0.1361, 0.2685, 0.7158], ["O", 0.6033, 0.0666, 0.5049], ["Si", 0.5631, 0.6452, 0.7265], ["O", 0.5669, 0.8463, 0.8983], ["Si", 0.7783, 0.6961, 0.4752], ["Si", 0.8915, 0.792, 0.3806], ["Al", 0.8854, 0.4361, 0.8446], ["O", 0.4732, 0.6546, 0.8364], ["N", 0.391, 0.377, 0.8542], ["O", 0.6599, 0.2942, 0.6138], ["Si", 0.7581, 0.1523, 0.5279], ["Si", 0.1787, 0.1993, 0.6729], ["Si", 0.4002, 0.4974, 0.8154], ["O", 0.5463, 0.2376, 0.716], ["O", 0.0499, 0.5561, 0.4555], ["Si", 0.6589, 0.317, 0.3896], ["O", 0.0689, 0.8747, 0.2566], ["Si", 0.8191, 0.1398, 0.8076], ["O", 0.5947, 0.9502, 0.4216], ["O", 0.3987, 0.0769, 0.6237], ["O", 0.2803, 0.1951, 0.5661], ["O", 0.5409, 0.9552, 0.3285], ["O", 0.2308, 0.4979, 0.346], ["O", 0.4849, 0.5231, 0.3564], ["Si", 0.112, 0.3875, 0.6066], ["O", 0.9233, 0.0671, 0.2285], ["O", 0.8318, 0.0677, 0.5054], ["Si", 0.3643, 0.5437, 0.3797], ["O", 0.9751, 0.7628, 0.8359], ["O", 0.2727, 0.9493, 0.7724], ["O", 0.4298, 0.7084, 0.3896], ["Si", 0.3971, 0.6721, 0.6274], ["Al", 0.569, 0.839, 0.829], ["O", 0.7141, 0.1467, 0.7657], ["N", 0.7463, 0.6956, 0.4161], ["O", 0.0431, 0.4571, 0.7327], ["N", 0.0438, 0.2947, 0.2878], ["O", 0.2376, 0.544, 0.6209], ["Si", 0.1084, 0.9056, 0.8716], ["O", 0.8426, 0.3184, 0.5198], ["N", 0.7415, 0.4657, 0.3569], ["O", 0.5426, 0.3614, 0.4186], ["Si", 0.2827, 0.0496, 0.5784], ["Al", 0.8789, 0.4242, 0.4712], ["N", 0.4797, 0.4937, 0.7593], ["O", 0.3454, 0.8986, 0.3772], ["Si", 0.0815, 0.1054, 0.3677], ["O", 0.0028, 0.8214, 0.9159], ["Si", 0.5394, 0.9194, 0.4762], ["O", 0.242, 0.8864, 0.8637], ["O", 0.8091, 0.6679, 0.2371], ["N", 0.1577, 0.0763, 0.8645], ["O", 0.1481, 0.2733, 0.6293], ["O", 0.1309, 0.3447, 0.5506], ["N", 0.2816, 0.7166, 0.7474], ["Si", 0.0555, 0.1538, 0.265], ["O", 0.3442, 0.0089, 0.5339], ["Al", 0.4251, 0.3143, 0.739], ["Si", 0.6037, 0.7296, 0.5444], ["Si", 0.4319, 0.0202, 0.3347], ["Si", 0.1394, 0.2775, 0.7724], ["Si", 0.1954, 0.2833, 0.4285], ["O", 0.859, 0.7678, 0.3248], ["O", 0.3547, 0.2657, 0.6791], ["Si", 0.3148, 0.2123, 0.839], ["Al", 0.6277, 0.5309, 0.3822], ["O", 0.9699, 0.6247, 0.2974], ["O", 0.3712, 0.8525, 0.4731], ["Si", 0.3608, 0.9746, 0.822], ["Si", 0.9665, 0.6476, 0.7938], ["O", 0.5682, 0.7866, 0.759], ["O", 0.4859, 0.6523, 0.584], ["O", 0.0673, 0.5796, 0.8132], ["Si", 0.1502, 0.2076, 0.5401], ["O", 0.3072, 0.4512, 0.4303], ["O", 0.8906, 0.8671, 0.4934], ["N", 0.9959, 0.9546, 0.3999], ["O", 0.8938, 0.537, 0.8943], ["Si", 0.9154, 0.5431, 0.347], ["O", 0.9824, 0.6888, 0.3901], ["Si", 0.625, 0.1377, 0.7189], ["Al", 0.0638, 0.9849, 0.4605], ["N", 0.9577, 0.3755, 0.6259], ["N", 0.2555, 0.1961, 0.3895], ["Al", 0.5369, 0.3027, 0.6518], ["Si", 0.3741, 0.9319, 0.6533], ["O", 0.0355, 0.735, 0.747], ["Al", 0.0634, 0.8731, 0.6479], ["O", 0.472, 0.9253, 0.8185], ["Si", 0.4789, 0.8685, 0.3795], ["O", 0.8722, 0.6141, 0.4787], ["O", 0.3392, 0.0309, 0.2946], ["N", 0.0585, 0.2448, 0.3876], ["N", 0.2246, 0.4471, 0.794], ["O", 0.9801, 0.1786, 0.791], ["O", 0.8465, 0.2672, 0.8436], ["Si", 0.9338, 0.7432, 0.276], ["O", 0.0137, 0.0635, 0.5613], ["Si", 0.3036, 0.9517, 0.4802], ["O", 0.1931, 0.1648, 0.2416], ["O", 0.0351, 0.0642, 0.3141], ["Si", 0.7704, 0.6018, 0.6755], ["O", 0.8187, 0.5103, 0.8022], ["O", 0.2597, 0.2168, 0.7798], ["N", 0.5144, 0.1748, 0.3666], ["Si", 0.8684, 0.9657, 0.5357], ["Al", 0.9268, 0.4217, 0.6874], ["Al", 0.2314, 0.0264, 0.2469], ["O", 0.3955, 0.8208, 0.62], ["O", 0.7327, 0.6634, 0.8914], ["O", 0.321, 0.019, 0.1972], ["O", 0.0926, 0.0339, 0.6721], ["Si", 0.0721, 0.3642, 0.3444], ["O", 0.8941, 0.7287, 0.6456], ["O", 0.7226, 0.6839, 0.7151], ["Si", 0.2048, 0.8196, 0.7346], ["N", 0.4688, 0.6854, 0.6831], ["O", 0.6532, 0.6326, 0.5141], ["O", 0.8336, 0.5062, 0.6958], ["O", 0.761, 0.3134, 0.4293], ["N", 0.1295, 0.8577, 0.4678], ["Si", 0.1655, 0.5505, 0.7703], ["N", 0.1466, 0.1776, 0.4793], ["O", 0.7461, 0.8534, 0.5695], ["N", 0.4975, 0.9675, 0.701], ["Si", 0.0331, 0.6913, 0.449], ["O", 0.9745, 0.4373, 0.3548], ["O", 0.6132, 0.4864, 0.6552], ["H", 0.0395, 0.3599, 0.2631], ["H", 0.3931, 0.9969, 0.204], ["H", 0.8365, 0.0614, 0.2377], ["H", 0.8161, 0.7232, 0.2096], ["H", 0.6382, 0.9228, 0.9169], ["H", 0.5355, 0.759, 0.9153], ["H", 0.0894, 0.1063, 0.8763], ["H", 0.6468, 0.5762, 0.8846]]}, "definitions": "The barrier for holes is the channel's valence edge less the insulator's, and that for electrons is the insulator's conduction edge less the channel's. By our own rule, the glass's valence edge passes over one filled level for every 20 anions, which in oxides usually puts it 0.2 to 0.7 eV under the highest, and with nitrogen can put it further. Its conduction edge passes over up to as many empty levels that are spread over fewer than ten atoms.", "notes_on_the_results": {"caveats": ["The barriers rest on the dipoles of the film's faces, which the potential and the assumed amount of hydrogen set, and the standard errors leave that out. The potential feels no long-range field, and nothing keeps a film unpolarised. So a stack's barriers are for the film's middle, between faces whose own can differ by up to 1 eV in the stacks that count. An insulator that is grown on a sheet may meet it quite differently, and its screening of the sheet's gap isn't included."]}, "run_times": ["r²SCAN and HSE06 on the channel in our DFT code, 2 runs (3 to 12 atoms): 8 to 30 s each on 16 vCPUs (AMD EPYC, Intel Xeon).", "melt, quench and vibrations of the glass with PET-MAD, 6 runs (120 atoms): 2,501 to 3,074 s each on 4 vCPUs (AMD EPYC).", "r²SCAN relaxation of the glass in our DFT code, 6 runs (120 atoms): 108 to 483 s each on 16 vCPUs (AMD EPYC, Intel Xeon).", "levels of the glass in our DFT code, once with HSE06 and twice with dielectric-dependent PBE0, 6 runs (120 atoms): 172 to 740 s each on 16 vCPUs (AMD EPYC, Intel Xeon).", "melt and quench of the film with PET-MAD, 16 runs (148 atoms): 1,527 to 3,148 s each on 4 vCPUs (AMD EPYC, Intel Xeon).", "relaxation of the sheet on the film with PET-MAD and D3, 16 runs (184 atoms): 386 to 922 s each on 4 vCPUs (AMD EPYC, Intel Xeon).", "r²SCAN+rVV10 relaxation of the stack in our DFT code, 16 runs (184 atoms): 56 to 193 s each on 16 vCPUs (AMD EPYC, Intel Xeon)."]}